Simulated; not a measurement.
{"formula": "LaPd4S2", "space_group": "P4_2/mnm", "property": "plasma frequency and Fermi velocity", "method": {"name": "r²SCAN", "program": "The DFT code and BoltzTraP2 26.3.1", "known_error": "In our tests on 28 metals, its plasma frequencies missed the measured ones by 13% in the median and were mostly too high, most of all in the magnets Fe and FeSn, at 1.7 and 2.6 times the measured."}, "notes": ["BoltzTraP2 interpolated the bands from 588 irreducible k-points. The sums over the Fermi surface are at 300 K, without spin–orbit coupling. The plasma frequency is Drude's, unscreened. All electrons are taken to have one mean free path λ, which isn't calculated. Correlations that make electrons heavier are left out."], "structure": {"cell": {"a": 7.782, "c": 3.948}, "sites": [["La", "2a", 0, 0, 0], ["Pd", "8i", 0.1475, 0.607, 0], ["S", "4f", 0.2861, 0.2861, 0]], "relaxed_in": "r²SCAN", "starting_structure": "a calculated one from the Alexandria database"}, "values": {"plasma_frequency_eV": 2.58, "rms_fermi_velocity_1e5_m_per_s": 3.11, "resistivity_times_mean_free_path_1e-16_ohm_m2": 25.2, "lowest_plasma_frequency_eV": 1.91, "highest_plasma_frequency_eV": 3.56, "resistivity_times_mean_free_path_along_best_axis_1e-16_ohm_m2": 14.5, "resistivity_times_mean_free_path_along_worst_axis_1e-16_ohm_m2": 39.7}, "ground_state": {"method": "r²SCAN", "program": "dft", "energy_above_hull_meV_per_atom": 130, "magnetic_order": "none"}, "notes_on_the_results": {"notes": ["The plasma frequency is 1.91 eV in the ab plane and 3.56 along c, with a root mean square of 2.58. On their own k-mesh, these sums have 0.45 states per eV and atom at the Fermi level.", "The resistivity times λ is 39.7 × 10⁻¹⁶ Ω m² in the ab plane and 14.5 along c, with a harmonic mean of 25.2."]}, "run_times": {"this_property": ["r²SCAN single point with band energies (14 atoms, 180 k-points, bands at 42 k-points): 34 s on 4 vCPUs (AMD EPYC).", "r²SCAN single point with band energies, 6 runs (14 atoms, 180 k-points): from 10 s (bands at 100 k-points) to 28 s (bands at 320 k-points) on 16 vCPUs (Intel Xeon), summing to 2.1 min.", "BoltzTraP2, band interpolation and Boltzmann transport, 4 runs (14 atoms, 7 bands): from 2 s (42 irreducible k-points) to 5 s (588 irreducible k-points) on 4 vCPUs (AMD EPYC), summing to 14 s.", "Together these used 37 vCPU-minutes."]}}